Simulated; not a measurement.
{"formula": "Ba2ScTaO6", "space_group": "Fm-3m", "property": "electronic permittivity and Born charges", "method": {"name": "HSE06 perturbation theory, with the ions held, on the structure from r²SCAN", "program": "dft", "known_error": "In our tests of HSE06 on 19 crystals without moments, the electronic permittivity was typically 2% from the measured one, and at worst 35% too low."}, "notes": ["The indices and the reflectance, at normal incidence, hold well below the gap and above the vibrations, and the polarisability is by Clausius and Mossotti's relation.", "Tensors have x along a and y in the plane of a and b, and a Born tensor is that of the atom at its site's listed position, with a row for each direction of the field.", "The structure's stability wasn't tested in HSE06.", "The values leave out spin–orbit coupling.", "The remaining notes are on the crystal's structure and ground state.", "In a wide-gap oxide of Ti, V, Nb, Ta, Mo or W, the gap in r²SCAN is typically 0 to 15% below the measured edge of absorption, by our tests."], "values": {"electronic_permittivity": 4.28, "refractive_index": 2.07, "principal_refractive_indices": [2.068, 2.068, 2.068], "birefringence": 0.0, "reflectance_below_the_gap": 0.121, "electronic_polarisability_Å3_per_formula_unit": 17.4, "electronic_permittivity_tensor": [[4.28, 0, 0], [0, 4.28, 0], [0, 0, 4.28]], "born_charges_e": [{"site": "Ba", "mean": 2.75}, {"site": "Sc", "mean": 4.71}, {"site": "Ta", "mean": 6.71}, {"site": "O", "mean": -2.82, "tensor": [[-4.51, 0, 0], [0, -1.98, 0], [0, 0, -1.98]]}]}, "structure": {"cell": {"a": 8.237}, "sites": [["Ba", "8c", 0.25, 0.25, 0.25], ["Sc", "4a", 0, 0, 0], ["Ta", "4b", 0.5, 0.5, 0.5], ["O", "24e", 0.2574, 0, 0]], "relaxed_in": "r²SCAN", "starting_structure": "a calculated one from the Materials Project"}, "ground_state": {"method": "r²SCAN", "program": "dft", "energy_above_hull_meV_per_atom": 0, "magnetic_order": "none"}, "run_times": {"this_property": ["HSE06 single point (10 atoms, 16 k-points): 7 s on 16 vCPUs (AMD EPYC).", "HSE06 DFPT permittivity and Born charges with their ground state (10 atoms, 16 k-points, 32-point k-mesh for the field's response in a reduced basis, 384-point k-mesh for the sum of the electric susceptibility, 2×2×2 k-mesh for the exact exchange in that response): 4.5 min on 16 vCPUs (AMD EPYC).", "Together these used 73 vCPU-minutes."]}}